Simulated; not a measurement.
{"formula": "LaScCu2As4", "space_group": "P4mm", "property": "Bader charges", "method": {"name": "r²SCAN, with Bader's analysis of the density", "program": "our DFT code", "known_error": "In our tests on over 100 crystals, our DFT code's and VASP's mean charges of an element differed by 0.01 e in the median, and by about 0.3 e at most, in perchlorates, where our DFT code's match a calculation with all the electrons."}, "notes": ["Sites are numbered by element in the order of the structure's list, and are given only where an element's atoms differ by 0.05 e or more.", "A Bader charge is not an oxidation state: in a salt it's usually smaller, and in an alloy it also counts how the atoms share the space.", "Our own script averages the atoms' charges, and gives any maximum of the density on a bond between two like atoms of a non-metal or metalloid to those atoms.", "Electrons between the atoms, as in an electride, count as an atom's unless the density has a maximum there."], "values": {"mean_charges_e": {"La": 1.54, "Sc": 1.65, "Cu": 0.11, "As": -0.85}, "charges_of_unlike_sites_e": {"As1": -1.08, "As2": -1.1, "As3": -0.62}, "mean_basin_volumes_Å3": {"La": 21.1, "Sc": 11.4, "Cu": 12.9, "As": 23.1}}, "structure": {"cell": {"a": 3.887, "c": 9.988}, "sites": [["La", "1a", 0, 0, 0], ["Sc", "1b", 0.5, 0.5, 0.4712], ["Cu", "2c", 0.5, 0, 0.7181], ["As", "1a", 0, 0, 0.5639], ["As", "1b", 0.5, 0.5, 0.8718], ["As", "2c", 0.5, 0, 0.2534]], "relaxed_in": "r²SCAN", "starting_structure": "a calculated one from the Open Quantum Materials Database"}, "ground_state": {"method": "r²SCAN", "program": "our DFT code", "energy_above_hull_meV_per_atom": 35, "magnetic_order": "none"}, "run_times": {"this_property": ["Our DFT code, r²SCAN single point with Bader charges (8 atoms, 588 k-points): 26 s on 4 vCPUs (AMD EPYC)."]}}